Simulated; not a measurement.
{"formula": "TaNb2Se4", "space_group": "C2/m", "property": "relaxed structure and formation energy", "method": {"name": "r²SCAN", "program": "dft", "known_error": "On compounds other than oxides and halides in our tests, it missed measured formation enthalpies by 0.06 eV per atom and volumes by 1.6% on average. Its competing phases and elements may have used any of our builds. Put on one zero, their energies agreed within 0.13 meV per atom in nine of ten, but about one magnetic run in fifty ended in another state."}, "notes": ["A learned potential took the relaxation's first steps, and DFT finished it. No distortion of lower symmetry was looked for, except any that an order of spins or orbitals brings, so the crystal may be unstable against one.", "The values with spin–orbit coupling rest on a further run, with no atom moved and the spins started along c. All the others leave it out.", "The hull is built from a list of measured and predicted phases of these elements, in the same method. Most of those were relaxed by a learned potential and then loosely by DFT, which in a few left the potential's cell as it was.", "In our tests the cohesive energies of 22 transition metals missed by 0.4 eV per atom on average, and a compound carries its elements' errors in proportion.", "The states at the Fermi level are averaged over about 0.1 eV.", "A label such as Se1 counts that element's sites, in the structure's order.", "The formation energy is relative to bcc Ta, bcc Nb and trigonal Se.", "Our list of phases has no other structure of this formula, so none was compared.", "The magnetic orders were compared without spin–orbit coupling, which is strong on Ta, and can change which is lowest."], "caution": "Some of these results are doubtful; see the notes after them.", "values": {"formation_energy_eV_per_atom": -0.887, "energy_above_hull_meV_per_atom": 79, "cohesive_energy_eV_per_atom": 5.31, "band_gap_eV": 0.0, "states_at_fermi_level_per_eV_per_atom": 0.32, "unenhanced_sommerfeld_coefficient_mJ_per_K2_per_mol_of_atoms": 0.75, "density_g_per_cm3": 8.04, "volume_Å3_per_atom": 20.15, "magnetic_order": "antiferromagnetic", "kind_of_order_is_decided_in_this_method": true, "net_moment_μB_per_formula_unit": 0.0, "formation_energy_with_spin_orbit_eV_per_atom": -0.885, "band_gap_with_spin_orbit_eV": 0.0, "states_at_fermi_level_with_spin_orbit_per_eV_per_atom": 0.33, "dimensions_of_bonding": 3, "is_polar": false, "nearest_neighbours_Å": {"Nb–Se": 2.57, "Ta–Se": 2.59}, "neighbours": {"Ta": "6 Se (2 at 2.59 and 4 at 2.64 Å), 2 Nb at 3.35 Å and 2 Ta at 3.44 Å [TaSe₆ octahedron, angles 81 to 99°]", "Nb": "6 Se at 2.57 to 2.90 Å, 4 Nb (2 at 2.85 and 2 at 3.44 Å) and 1 Ta at 3.35 Å [NbSe₆ octahedron, uneven bonds, angles 76 to 113°]", "Se1": "3 Nb (2 at 2.57 and 1 at 2.58 Å) and 1 Ta at 2.59 Å", "Se2": "2 Ta at 2.64 Å and 3 Nb (2 at 2.80 and 1 at 2.90 Å)"}, "lowest_mixture_of_other_formulas": [{"formula": "Nb3Se4", "space_group": "P6_3/m", "share_of_atoms": 0.667, "formation_energy_eV_per_atom": -1.028, "structure_is_from": "the Materials Project"}, {"formula": "Ta3Se4", "space_group": "P6_3/m", "share_of_atoms": 0.333, "formation_energy_eV_per_atom": -0.84, "structure_is_by_analogy": true}], "energy_above_that_mixture_meV_per_atom": 79}, "structure": {"cell": {"a": 14.095, "b": 3.442, "c": 6.396, "beta": 114.59}, "sites": [["Ta", "2a", 0, 0, 0], ["Nb", "4i", 0.2573, 0, 0.33], ["Se", "4i", 0.1017, 0, 0.4435], ["Se", "4i", 0.3635, 0, 0.0273]], "relaxed_in": "r²SCAN", "before_relaxation": {"source": "a calculated one from the Alexandria database", "space_group": "C2/m", "cell": {"a": 14.159, "b": 3.415, "c": 6.421, "beta": 114.49}, "sites": [["Ta", "2a", 0, 0, 0], ["Nb", "4i", 0.2563, 0, 0.3269], ["Se", "4i", 0.1008, 0, 0.4427], ["Se", "4i", 0.3635, 0, 0.0318]]}}, "notes_on_the_results": {"notes": ["Through its 6 Se, Ta shares faces with 2 Nb, edges with 2 Ta, and corners with 12 Nb. Through its 6 Se, Nb shares a face with 1 Ta, edges with 6 Nb, and corners with 6 Ta.", "The relaxed crystal is itself among the listed phases, one built by analogy with a form of Nb₂VSe₄.", "DFT often gives a metal weak moments that the real one lacks, so this one's may not be real."]}, "run_times": {"relaxation_and_ground_state": ["The learned potential PET-MAD, first guess at the structure, which DFT may not use (7 atoms): 10 s on 4 vCPUs (AMD EPYC).", "r²SCAN single point, 5 runs (7 atoms): from 10 s (64 k-points, spin-polarised) to 22 s (288 k-points, spin-polarised, light settings) on 4 vCPUs (AMD EPYC), summing to 78 s.", "r²SCAN single point, 10 runs (spin-polarised): from 11 s (7 atoms, 360 k-points, light settings) to 1.7 min (28 atoms, 90 k-points, light settings) on 16 vCPUs, summing to 4.3 min.", "r²SCAN relaxation, 2 runs (spin-polarised): 21 s (7 atoms, 288 k-points, 7 steps) and 38 s (14 atoms, 150 k-points, 6 steps) on 16 vCPUs.", "r²SCAN single point with band energies (14 atoms, 384 k-points, bands at 454 k-points, spin-polarised): 72 s on 16 vCPUs (AMD EPYC).", "r²SCAN single point with density of states (14 atoms, 64 k-points, 512-point k-mesh for the density of states, spin-polarised): 30 s on 16 vCPUs (AMD EPYC).", "r²SCAN+SOC single point with density of states (14 atoms, 64 k-points, 512-point k-mesh for the density of states): 2.4 min on 16 vCPUs (AMD EPYC).", "Together these used 2.6 vCPU-hours."]}}